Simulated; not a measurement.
{"film": "Mo3Si", "face": "Mo₃Si(110)", "precursor": "Mo(N(CH3)2)4", "co_reactants": ["SiH3N(CH3)2"], "about": "A calculated cycle of thermal atomic layer deposition (ALD), in growth on one face of the film itself, so it says nothing of nucleation on another material. Its values are calculated, and use a measurement only where they say so. The precursor and the process may never have been tried, and volatility wasn't calculated. * marks an adsorbed species, (g) a gas and (s) a solid. Formulas show which atoms are joined, and no multiple bonds.", "caveat": "In rev-vdW-DF2's tests of this slab with Cl, CO and an adatom, a finer k-mesh than the energies' moved an energy of adsorption by up to 0.008 eV (0.5%), a wider cell (where the site was the same) by 0.005 eV (0.3%), and more held layers by 0.05 eV (3.1%), where the percentages are of those energies' mean size.", "series": ["Thermal ALD on Mo₃Si(110) with SiH3N(CH3)2, in which the metal's precursor changes", "Thermal ALD on Mo₃Si(110) from Mo(N(CH3)2)4, in which the co-reactant changes", "Thermal ALD from Mo(N(CH3)2)4 and SiH3N(CH3)2, in which the film or its face changes"], "conditions": "Mo(N(CH3)2)4 at 10 Pa for 2 s, then SiH3N(CH3)2 at 100 Pa for 10 s, each followed by 5 s in vacuum.", "method": {"slab": "The slab was cut from the crystal at rev-vdW-DF2's lattice (a = 4.891 Å), and is 6.7 Å thick, with its lowest 44% of atoms held and Si outermost. In rev-vdW-DF2 it had the lowest surface energy of 15 endings of 5 low-index faces that aren't polar, each in its smallest cell, at chemical potentials midway between those of the film's equilibria with its two neighbouring solids.", "dft": "Plane-wave PAW DFT in our DFT code. Each adsorbed fragment and each step was calculated alone on a slab about 11 to 14 Å wide. Learned potentials proposed poses and paths, and rev-vdW-DF2 gave the structures and the adsorbates' harmonic vibrations. r²SCAN+rVV10, optB88-vdW and RPBE are single points on those. optB88-vdW is close kin to rev-vdW-DF2, so their agreement shows little. RPBE has no dispersion, and can leave a molecule unbound on those structures, which acts as a false barrier to its landing, so its kinetics means little for bulky precursors.", "network": "The steps were listed by rule: the loss of each ligand, the scissions of small fragments, chosen transfers of H and of ligands, and the ways to volatile products. A step outside that list may be faster. A metal complex or silane that any of our cycles doses is taken only in the pose in which it lands, even where a step makes it on the face. Some have a form that is lower by 0.2 to about 2 eV, so such a step can be far too slow. A larger ligand breaks down only by the one or two routes that a rough search with the learned potential PET-MAD found easiest, and takes H in one order. That choice matters: for one Ru precursor, adding other cycles' carbon fragments cut the growth 7 to 600 times, and the precursor's own deposition thousands of times.", "rates": "Harmonic transition-state theory, on the adsorbates' own modes less a saddle's lowest, with those under 50 cm⁻¹ raised to that, and ideal gases with their full entropy. There's no tunnelling, and equivalent paths count once. Diffusion and a molecule's landing in its adsorbed state are assumed to have no barrier. An atom joins or leaves a solid, with no barrier, as a bare adatom. On a flat face a lone one usually lies well above the solid, so the last ligand may leave more easily at a real step or island. A metal atom can also do so with one of the face's O, as at a kink, and in a further run with one halogen. Either can give etching, which may or may not be real. Where DFT's layers of a compound film's own elements, or of Al or Zn, gather into islands, atoms also pass straight between those and the solids, which can speed etching as well as growth, though a step's values are a lone adatom's. Other atoms first have to leave theirs.", "simulation": "Our own mean-field rate equations, with 15 sites a nm² and nothing fitted to measurements, ran from the clean face for up to 100 cycles. Residues can go on building up for thousands, so even a growth that isn't marked as still changing may later fall, or stop. By-products never return, one with a metal, Si or B but no C or H leaves no faster than its vapour pressure in that functional allows (where it isn't also a reactant, and the calculated solids and 100 Pa of O2 can make it up; RPBE's is often many powers of ten above the others', and can give false etching), and the face keeps its structure. In a cycle, residues stay on top and block the face, and a solid that their chemical potentials favour is only noted. The precursor was also run by itself, on the steps that all its cycles on this face share, and once more with its metal's carbides, nitrides, oxides and phosphides free to grow and one atomic layer of the film within reach. Any carbon of its own can also become graphite, with no barrier, in a third such run, and in no other. In those three its own O, and its N except on a nitride, are crowded as its other fragments are. No other solid has a surface of its own, so the model can miss the growth of an oxide that ends a real window. The cycles ended sooner only where they repeated exactly, or were very slow to integrate. Any others are marked as still changing if their deposit varied by over 5% plus 0.005 atoms a nm² in the last 30, unless they swing. A swing's mean can depend on the time steps. The metal and each calculated compound of the film's two elements can grow, with no barrier to nucleation or to mixing, though a bare metal atom reaches a compound only through its pure solid, and one atomic layer of the earlier film can react in each cycle, or in the whole of a reactant's run by itself. Many windows rest on that depth. Si or B that nothing takes up stays adsorbed, so its dose limits itself by assumption. Bare foreign adatoms that are under 1e-20 a site name no solid, unless the face also holds islands of them, or bare carbon chains.", "crowding": "A fragment's binding weakens as in DFT's layers of it, or of one with the same two or more atoms other than H, and steeply beyond the densest, which a small cell can make too sharp for a large ligand. Any other, and NH3, is raised by the layer's spreading pressure times its van der Waals footprint, and if it's volatile by at most its binding. Any attraction in DFT's layers is left out, unless single atoms gather into islands. A gas with a calculated vapour pressure counts as volatile above 1e-4 Pa, a sharp switch that can itself start or stop the growth. Only this cycle's own layers lend their curves, so another cycle on this face may crowd the same fragment differently. A molecule that may lie on top of the layer takes almost no room, so one that evaporates slowly can pile up past a layer. A metal complex's saddle is raised as its reactants are, and any other by the mean of its two sides. There are no hydrogen bonds between unlike species, so NH3 and H2O are hindered too much. In 5678 of our rev-vdW-DF2 calculations of a fragment or a saddle in a layer of another, made after this rule was chosen, the mean rise was 0.52 eV, and 0.80 eV by this rule, whose mean error was 0.50 eV (77% of the rises' mean size). 40% of those layers were of O, CO, Cl or F, and 75% on pure metals. A full layer can jam, since a step's products need their whole size in it, which can give a false lack of growth. Growth can be very sensitive to those sizes: making one residue 7% smaller cut one cycle's a hundredfold, and giving fragments that differ only in H their own sizes, in place of one, moved some onsets by over 200 K, in several functionals alike. The model also assumes that H crowds only H, that bare metal atoms crowd only each other, that a co-reactant's own O, N, halogen, Si, B, Al or Zn species crowd only each other (but for O beside a halide or oxide precursor), and that all the rest crowd each other. In DFT's layers those groups do crowd each other. The assumption stands in for a real layer's defects and for reactions on top of it, so the groups' amounts can add up to more than a real face holds. One further run has a single group. Where a layer was calculated in two cells, and its lone fragment binds more strongly in the wider one than in the narrower, that gain is left out, as is any smaller repulsion."}, "checks_against_measurements": ["This model missed our pass mark against published processes (70% of each outcome right, and temperatures within 50 K, better than guessing their median and 75% in order). So did an earlier version, whose cases guided its changes. It ran at its own doses, on flat faces, and is fitted to no case, but wasn't built blind to any. Growth counted, self-limited or not, at any temperature that the paper tried, unless one foreign solid stayed favoured. The figures are rev-vdW-DF2's. Its new cases are too few for a pass. Of 6 processes that grew the metal, it grew it in 3, but all of those are just old cases with one more dose. In 6 that grew an oxide or a nitride, it grew no metal, but nothing else either. For 7 precursors, its temperatures of decomposition were a mean 219 K from the published ones (42% of the absolute temperature; +162 K with its sign), or 120 K (23%; +40 K) if their carbon can become graphite, against 85 K for guessing their median. Many of the published ones are only upper bounds, and one is disputed. On the old cases, which are no test of the changes, it grew the metal in 19 of the 24 that did (RPBE in 4, and rev-vdW-DF2 in 2 if every adsorbate crowds every other), and wrongly in 3 of the 11 that didn't. It was off by 78 K (16%; +58 K) in 18 lowest reported temperatures of growth, against 47 K for guessing, and by 267 K (50%; +255 K) in 8 of decomposition, or 126 K (24%; +37 K) with graphite, against 86 K. Temperatures outside 50 to 650 °C count as those ends, and without graphite 9 of the 15 precursors didn't decompose below 650 °C. Most of the processes that grew the metal burn the ligands of Ru, Rh or Ir, and none confirms the model's growth from a chloride, or of a silicide or an aluminide.", "Against the tabulated enthalpies of 26 whole reactions of 12 precursors (halides, carbonyls and RuO₄), for each molecule of precursor, the mean absolute error was 1.57 eV (47% of the mean size) in rev-vdW-DF2, 1.59 (47%) in r²SCAN+rVV10, 1.94 (57%) in optB88-vdW and 1.76 (52%) in RPBE. Every one was too far uphill in every method, so the methods' spread doesn't show this error. VASP repeated three of them in all but RPBE, and was a further 0.05 to 0.36 eV uphill (2% to 13% of the error). In rev-vdW-DF2, 93 differences between them of over 0.3 eV (5.1 on average) were 15% off, and 95% had the right sign. So rev-vdW-DF2 missed our pass mark (0.5 eV and 15%). For 3 that burn two precursors' ligands, the mean absolute error was 5.53 eV (8.9% of the mean size) in rev-vdW-DF2, 4.46 (7.1%) in r²SCAN+rVV10, 5.67 (9.1%) in optB88-vdW and 4.88 (7.8%) in RPBE. So rev-vdW-DF2 missed our pass mark (the same).", "Against 15 barriers of small molecules on Ru, Rh, Ir and NiAl, derived from measurements (three are those of functionals that match molecular beams, one of them RPBE), the mean absolute error was 0.41 eV (46% of the mean size) in rev-vdW-DF2, 0.50 (55%) in r²SCAN+rVV10, 0.35 (39%) in optB88-vdW and 0.16 (18%) in RPBE. On average rev-vdW-DF2 put the 7 from the gas 0.56 eV (77%) too low, the 5 splittings on the surface 0.29 eV (31%) too low and the 3 recombinations 0.28 eV (22%) too high. In rev-vdW-DF2, 29 differences between them of over 0.2 eV (0.87 on average) were 58% off, and 86% had the right sign. So rev-vdW-DF2 missed our pass mark (0.2 eV and 25%, with differences under 50% off and 85% right in sign). RPBE met it. Trends between faces are barely tested. No measured case had a halogen, a precursor or a large ligand, or was on Mo or a silicide.", "Against 9 binding energies of H, O and small molecules on Ru, Rh and Ir, derived from measurements, the mean absolute error was 0.33 eV (29% of the mean size) in rev-vdW-DF2, 0.49 (43%) in r²SCAN+rVV10, 0.33 (29%) in optB88-vdW and 0.29 (25%) in RPBE. In rev-vdW-DF2, all of them were too strong. RPBE's error is mostly that of NH₃ and two alkanes, which it binds too weakly or not at all. In rev-vdW-DF2, 7 differences between them of over 0.2 eV (0.61 on average) were 25% off, and 100% had the right sign. So rev-vdW-DF2 missed our pass mark (0.2 eV and 25%, with differences under 50% off and 85% right in sign). Trends between faces are barely tested. No measured case had a halogen, a precursor or a large ligand, or was on Mo or a compound."], "this_network": {"fragments": 55, "steps": {"with a saddle": 87, "with no saddle on their lowest proposed path": 1, "with an estimated top": 1}, "layers": 16}, "how_steps_are_given": "Each functional's list is the reaction energy and the barrier (electronic, in eV), and log10 of the rate constant per second at 200, 300 and 400 °C. All are for the bare face, and count from reactants that lie apart, so crowding changes them. A rate is the constant times each reactant's coverage, and a landing's is for one site at its dose's pressure. The bonds and the prefactor are rev-vdW-DF2's, and the prefactor goes with the electronic barrier at 300 °C. The lists of fastest steps rank only scissions, chosen transfers and desorption, and not additions or most other reverse steps, which may be faster.", "cycle": {"simulation": "rev-vdW-DF2's at 125 °C", "outcome": "unlimited growth, off the film's composition, with solid Si3N4 favoured; the precursor by itself deposits more if its residues can form Mo2N", "its last cycle's balance for each Mo atom, to two figures, without traces but with side reactions, which an endless supply of gas can make huge": "Mo(N(CH3)2)4(g) + 2 SiH3N(CH3)2(g) → MoSi2(s) + 6 CH3NCH2(g) + 6.1 H2(g)", "route": "One closed route along that cycle's net flows, for one unit of MoSi2. Others run beside it, so its net reaction needn't be the balance.", "net": {"reaction": "Mo(N(CH3)2)4(g) + 2 SiH3N(CH3)2(g) → MoSi2(s) + 6 CH3NCH2(g) + 6 H2(g)", "electronic energy, and free energy at 200, 300 and 400 °C with each gas at 1 bar, in eV": {"rev-vdW-DF2": [4.38, -2.48, -3.68, -4.88], "r²SCAN+rVV10": [5.15, -1.71, -2.91, -4.11], "optB88-vdW": [4.93, -1.94, -3.13, -4.34], "RPBE": [3.32, -3.55, -4.74, -5.95]}, "agreement": "The functionals agree on the sign at 300 °C, where they differ by up to 1.83 eV, or 51% of its mean size.", "by_other_methods": {"about": "Enthalpy at 298 K, partly from measurement. The gases and the solid's free atoms are in each method, in Gaussians, with rev-vdW-DF2's vibrations. The atoms condense by their elements' measured enthalpies of sublimation (CRC Handbook, 2000), and a compound forms from its elements in rev-vdW-DF2. It has no spin–orbit coupling, whose lowering of a heavy atom would put deposition further downhill. No rate or simulation uses it. Against the tabulated enthalpies of 12 reductions of gaseous halides and oxides by H₂, the mean absolute error was 0.46 eV (20% of the mean size) in ωB97M-V, 0.55 (23%) in ωB97M(2) and 0.35 (15%) in CCSD(T). So ωB97M-V missed our pass mark (0.5 eV and 15%). On the 26 reactions by which the slabs' methods were checked, the mean absolute error was 0.72 eV (21% of the mean size) in ωB97M-V, 0.85 (25%) in ωB97M(2) and 0.32 (9.4%) in CCSD(T). On the 3 that burn ligands, the mean absolute error was 1.68 eV (2.7% of the mean size) in ωB97M-V, 1.68 (2.7%) in ωB97M(2) and 0.32 (2.1%) in CCSD(T) (on the 1 that gave a value). No scored case had Rh or Ir.", "enthalpy_at_25_°C_eV": {"CCSD(T)": 2.71, "ωB97M-V": 3.01, "ωB97M(2)": 3.37}}}, "doses": [{"dose": "Mo(N(CH3)2)4", "sum": "Mo(N(CH3)2)4(g) + 2 Si* → MoSi2(s) + 4 CH3NCH2(g) + 2 H2(g)", "steps": [{"step": "Mo(N(CH3)2)4(g) → Mo(N(CH3)2)4*", "rev-vdW-DF2": [-1.25, 0.0, 3.7, 3.6, 3.6], "r²SCAN+rVV10": [-1.39, 0.0, 3.7, 3.6, 3.6], "optB88-vdW": [-1.39, 0.0, 3.7, 3.6, 3.6], "RPBE": [-0.08, 0.0, -1.2, -1.0, -0.9]}, {"step": "Mo(N(CH3)2)4* → Mo(CH3NCH2)(N(CH3)2)3* + H*", "rev-vdW-DF2": [-1.82, 0.0, 13.0, 13.1, 13.1], "r²SCAN+rVV10": [-1.84, 0.0, 13.0, 13.1, 12.3], "optB88-vdW": [-1.57, 0.0, 12.7, 11.8, 11.3], "RPBE": [0.13, 1.44, -6.3, -3.8, -2.0], "bonds_at_the_saddle": "C–H 1.47 Å", "log10_prefactor": 13.1}, {"step": "Mo(CH3NCH2)(N(CH3)2)3* → Mo(N(CH3)2)3* + CH3NCH2*", "rev-vdW-DF2": [-1.02, 0.27, 9.9, 10.5, 10.9], "r²SCAN+rVV10": [-0.93, 0.32, 9.4, 10.1, 10.5], "optB88-vdW": [-1.07, 0.23, 10.4, 10.9, 11.2], "RPBE": [-1.14, 0.06, 12.1, 12.3, 12.4], "bonds_at_the_saddle": "Mo–C 3.26 Å", "log10_prefactor": 12.9}, {"step": "Mo(N(CH3)2)3* → Mo(N(CH3)2)2* + N(CH3)2*", "rev-vdW-DF2": [-0.46, 0.42, 8.9, 9.7, 10.2], "r²SCAN+rVV10": [-0.5, 0.33, 9.8, 10.5, 10.9], "optB88-vdW": [-0.3, 0.5, 8.0, 9.0, 9.6], "RPBE": [-0.39, 0.3, 10.1, 10.7, 11.1], "bonds_at_the_saddle": "Mo–N 3.03 Å", "log10_prefactor": 13.3}, {"step": "Mo(N(CH3)2)2* → Mo(CH3NCH2)(N(CH3)2)* + H*", "rev-vdW-DF2": [0.15, 0.99, 4.3, 5.9, 7.0], "r²SCAN+rVV10": [0.16, 1.01, 4.1, 5.7, 6.9], "optB88-vdW": [0.22, 1.05, 3.6, 5.3, 6.5], "RPBE": [0.27, 0.79, 6.3, 7.6, 8.5], "bonds_at_the_saddle": "C–H 1.68 Å", "log10_prefactor": 14.6}, {"step": "Mo(CH3NCH2)(N(CH3)2)* → Mo(N(CH3)2)* + CH3NCH2*", "rev-vdW-DF2": [0.55, 1.2, 1.9, 4.0, 5.5], "r²SCAN+rVV10": [0.63, 1.23, 1.5, 3.7, 5.3], "optB88-vdW": [0.56, 1.17, 2.1, 4.2, 5.7], "RPBE": [0.55, 0.97, 4.3, 6.1, 7.3], "bonds_at_the_saddle": "Mo–N 3.11 Å", "log10_prefactor": 14.5}, {"step": "Mo(N(CH3)2)* → Mo(CH3NCH2)* + H*", "rev-vdW-DF2": [0.37, 0.87, 6.3, 7.6, 8.6], "r²SCAN+rVV10": [0.39, 0.9, 5.9, 7.3, 8.3], "optB88-vdW": [0.46, 0.92, 5.7, 7.2, 8.2], "RPBE": [0.49, 0.63, 8.6, 9.4, 9.9], "bonds_at_the_saddle": "C–H 1.70 Å", "log10_prefactor": 15.3}, {"step": "Mo(CH3NCH2)* → Mo* + CH3NCH2*", "rev-vdW-DF2": [0.45, 1.09, 1.5, 3.4, 4.8], "r²SCAN+rVV10": [0.52, 1.17, 0.5, 2.7, 4.2], "optB88-vdW": [0.45, 1.05, 1.8, 3.7, 5.1], "RPBE": [0.58, 1.16, 0.6, 2.8, 4.2], "bonds_at_the_saddle": "Mo–N 2.86 Å", "log10_prefactor": 13.0}, {"step": "N(CH3)2* → CH3NCH2* + H*", "rev-vdW-DF2": [0.37, 0.94, 4.1, 5.6, 6.6], "r²SCAN+rVV10": [0.41, 1.01, 3.3, 5.0, 6.1], "optB88-vdW": [0.44, 1.02, 3.2, 4.9, 6.1], "RPBE": [0.55, 1.06, 2.8, 4.6, 5.8], "bonds_at_the_saddle": "C–H 1.56 Å", "log10_prefactor": 13.9}, {"step": "CH3NCH2* → CH3NCH2(g)", "times": "4", "rev-vdW-DF2": [1.68, 1.68, 1.1, 4.0, 6.1], "r²SCAN+rVV10": [1.74, 1.74, 0.4, 3.5, 5.6], "optB88-vdW": [1.66, 1.66, 1.2, 4.1, 6.2], "RPBE": [0.68, 0.68, 11.7, 12.8, 13.1], "log10_prefactor": 18.8}, {"step": "2 H* → H2*", "times": "2", "rev-vdW-DF2": [-0.2, 0.04, 13.0, 13.1, 13.1], "r²SCAN+rVV10": [-0.16, 0.1, 13.0, 13.1, 13.1], "optB88-vdW": [-0.27, 0.0, 13.0, 13.1, 13.1], "RPBE": [-0.3, 0.0, 13.0, 13.1, 13.1], "bonds_at_the_saddle": "H–H 1.39 Å", "log10_prefactor": 13.4}, {"step": "H2* → H2(g)", "times": "2", "rev-vdW-DF2": [0.38, 0.38, 11.6, 12.2, 12.5], "r²SCAN+rVV10": [0.45, 0.45, 10.9, 11.5, 12.0], "optB88-vdW": [0.32, 0.32, 12.2, 12.6, 12.9], "RPBE": [0.16, 0.16, 13.0, 13.1, 13.1], "log10_prefactor": 15.5}, {"step": "Mo* → Mo(s)", "reaction_energy_eV": {"rev-vdW-DF2": -1.19, "r²SCAN+rVV10": -1.27, "optB88-vdW": -1.19, "RPBE": -1.09}}, {"step": "1/2 Mo(s) + Si* → 1/2 MoSi2(s)", "times": "2", "reaction_energy_eV": {"rev-vdW-DF2": -0.33, "r²SCAN+rVV10": -0.4, "optB88-vdW": -0.3, "RPBE": -0.4}}]}, {"dose": "SiH3N(CH3)2", "sum": "2 SiH3N(CH3)2(g) → 2 CH3NCH2(g) + 4 H2(g) + 2 Si*", "steps": [{"step": "SiH3N(CH3)2(g) → SiH3N(CH3)2*", "times": "2", "rev-vdW-DF2": [-2.26, 0.0, 5.0, 4.9, 4.9], "r²SCAN+rVV10": [-2.46, 0.0, 5.0, 4.9, 4.9], "optB88-vdW": [-2.1, 0.0, 5.0, 4.9, 4.9], "RPBE": [-1.1, 0.0, 5.0, 4.9, 4.9]}, {"step": "SiH3N(CH3)2* → SiH2N(CH3)2* + H*", "times": "2", "rev-vdW-DF2": [0.24, 0.24, 10.7, 11.2, 11.5], "r²SCAN+rVV10": [0.29, 0.29, 10.2, 10.8, 11.2], "optB88-vdW": [0.26, 0.26, 10.5, 11.0, 11.4], "RPBE": [0.28, 0.28, 10.3, 10.9, 11.3], "bonds_at_the_saddle": "Si–H 2.33 Å", "log10_prefactor": 13.3}, {"step": "SiH2N(CH3)2* → SiHN(CH3)2* + H*", "times": "2", "rev-vdW-DF2": [0.35, 0.35, 9.4, 10.1, 10.6], "r²SCAN+rVV10": [0.38, 0.38, 9.0, 9.8, 10.3], "optB88-vdW": [0.36, 0.36, 9.2, 10.0, 10.5], "RPBE": [0.46, 0.46, 8.2, 9.1, 9.7], "bonds_at_the_saddle": "Si–H 2.53 Å", "log10_prefactor": 13.1}, {"step": "SiHN(CH3)2* → SiN(CH3)2* + H*", "times": "2", "rev-vdW-DF2": [0.27, 0.28, 10.6, 11.1, 11.5], "r²SCAN+rVV10": [0.28, 0.28, 10.5, 11.0, 11.4], "optB88-vdW": [0.44, 0.44, 8.8, 9.6, 10.2], "RPBE": [0.31, 0.31, 10.1, 10.8, 11.2], "bonds_at_the_saddle": "Si–H 2.46 Å", "log10_prefactor": 13.6}, {"step": "SiN(CH3)2* → N(CH3)2* + Si*", "times": "2", "rev-vdW-DF2": [-0.09, 0.21, 11.5, 11.9, 12.1], "r²SCAN+rVV10": [-0.09, 0.24, 11.2, 11.6, 11.9], "optB88-vdW": [-0.08, 0.2, 11.6, 12.0, 12.2], "RPBE": [-0.01, 0.14, 12.3, 12.5, 12.7], "bonds_at_the_saddle": "N–Si 2.77 Å", "log10_prefactor": 13.8}, {"step": "N(CH3)2* → CH3NCH2* + H*", "times": "2", "values": "as above"}, {"step": "CH3NCH2* → CH3NCH2(g)", "times": "2", "values": "as above"}, {"step": "2 H* → H2*", "times": "4", "values": "as above"}, {"step": "H2* → H2(g)", "times": "4", "values": "as above"}]}]}, "competing_reactions": {"fastest_steps_of_each_reactant_and_ligand": {"Mo(N(CH3)2)4*": [{"step": "Mo(N(CH3)2)4* → Mo(CH3NCH2)(N(CH3)2)3* + H*", "values": "as above"}, {"step": "Mo(N(CH3)2)4* → Mo(N(CH3)2)3* + N(CH3)2*", "note": "Its lowest proposed path had no saddle. Any further barrier is the height of a pose on that path over the lowest one.", "rev-vdW-DF2": [-3.2, 0.24, 10.7, 11.2, 11.6], "r²SCAN+rVV10": [-3.18, 0.24, 10.7, 11.3, 11.6], "optB88-vdW": [-3.08, 0.24, 10.7, 11.2, 11.6], "RPBE": [-1.55, 0.52, 7.7, 8.7, 9.5], "log10_prefactor": 13.3}, {"step": "Mo(N(CH3)2)4* → Mo(N(CH3)2)4(g)", "rev-vdW-DF2": [1.25, 1.25, 5.4, 7.5, 8.9], "r²SCAN+rVV10": [1.39, 1.39, 3.9, 6.3, 7.9], "optB88-vdW": [1.39, 1.39, 3.9, 6.2, 7.9], "RPBE": [0.08, 0.08, 13.0, 13.1, 13.1], "log10_prefactor": 18.5}], "SiH3N(CH3)2*": [{"step": "SiH3N(CH3)2* → SiH2N(CH3)2* + H*", "values": "as above"}, {"step": "SiH3N(CH3)2* → N(CH3)2* + SiH3*", "rev-vdW-DF2": [0.44, 1.54, -1.8, 1.0, 2.9], "r²SCAN+rVV10": [0.49, 1.66, -3.1, -0.1, 2.0], "optB88-vdW": [0.46, 1.52, -1.7, 1.1, 3.0], "RPBE": [0.46, 1.6, -2.4, 0.4, 2.5], "bonds_at_the_saddle": "N–Si 3.22 Å", "log10_prefactor": 14.5}, {"step": "SiH3N(CH3)2* → SiH3N(CH3)2(g)", "rev-vdW-DF2": [2.26, 2.26, -4.4, -0.3, 2.5], "r²SCAN+rVV10": [2.46, 2.46, -6.5, -2.0, 1.1], "optB88-vdW": [2.1, 2.1, -2.6, 1.1, 3.8], "RPBE": [1.1, 1.1, 7.9, 9.9, 11.2], "log10_prefactor": 19.6}], "N(CH3)2*": [{"step": "N(CH3)2* → CH3NCH2* + H*", "values": "as above"}]}, "the_precursor_alone": {"about": "One dose and purge of the precursor on the clean face at 400 °C, in rev-vdW-DF2's simulation.", "gases_given_off_less_taken_up_per_nm2": {"CH3NCH2(g)": 99, "H2(g)": 81, "Mo(N(CH3)2)4(g)": -28, "HCN(g)": 12, "N2(g)": 0.17}, "left_on_each_nm2": {"C2*": 6.5, "C*": 0.072}, "one_of_its_routes": "Mo(N(CH3)2)4(g) → Mo(s) + 4 CH3NCH2(g) + 2 H2(g)", "steps": [{"step": "Mo(N(CH3)2)4(g) → Mo(N(CH3)2)4*", "values": "as above"}, {"step": "Mo(N(CH3)2)4* → Mo(CH3NCH2)(N(CH3)2)3* + H*", "values": "as above"}, {"step": "Mo(CH3NCH2)(N(CH3)2)3* → Mo(N(CH3)2)3* + CH3NCH2*", "values": "as above"}, {"step": "Mo(N(CH3)2)3* → Mo(N(CH3)2)2* + N(CH3)2*", "values": "as above"}, {"step": "Mo(N(CH3)2)2* → Mo(N(CH3)2)* + N(CH3)2*", "rev-vdW-DF2": [0.33, 0.72, 7.1, 8.4, 9.4], "r²SCAN+rVV10": [0.38, 0.77, 6.5, 7.9, 8.9], "optB88-vdW": [0.34, 0.66, 7.8, 9.0, 9.8], "RPBE": [0.28, 0.3, 10.1, 10.7, 11.2], "bonds_at_the_saddle": "Mo–N 3.13 Å", "log10_prefactor": 14.7}, {"step": "Mo(N(CH3)2)* → Mo(CH3NCH2)* + H*", "values": "as above"}, {"step": "Mo(CH3NCH2)* → Mo* + CH3NCH2*", "values": "as above"}, {"step": "N(CH3)2* → CH3NCH2* + H*", "times": "2", "values": "as above"}, {"step": "CH3NCH2* → CH3NCH2(g)", "times": "4", "values": "as above"}, {"step": "2 H* → H2*", "times": "2", "values": "as above"}, {"step": "H2* → H2(g)", "times": "2", "values": "as above"}, {"step": "Mo* → Mo(s)", "values": "as above"}]}, "by_thermodynamics": {"about": "Each reactant's most favourable overall reaction by itself or with the film, whatever its rate, among the calculated solids and this network's gases, by rev-vdW-DF2's free energy at 300 °C.", "Mo(N(CH3)2)4": {"reaction": "15/2 Mo3Si(s) + Mo(N(CH3)2)4(g) → 3/2 Mo5Si3(s) + Si3N4(s) + 8 Mo2C(s) + 12 H2(g)", "electronic energy, and free energy at 200, 300 and 400 °C with each gas at 1 bar, in eV": {"rev-vdW-DF2": [-5.75, -14.14, -15.34, -16.57], "r²SCAN+rVV10": [-4.56, -12.96, -14.15, -15.38], "optB88-vdW": [-6.26, -14.66, -15.85, -17.08], "RPBE": [-2.05, -10.44, -11.64, -12.87]}, "agreement": "The functionals agree on the sign at 300 °C, where they differ by up to 4.21 eV, or 30% of its mean size."}, "SiH3N(CH3)2": {"reaction": "53/16 Mo3Si(s) + SiH3N(CH3)2(g) → 19/16 Mo5Si3(s) + 1/4 Si3N4(s) + 2 Mo2C(s) + 9/2 H2(g)", "electronic energy, and free energy at 200, 300 and 400 °C with each gas at 1 bar, in eV": {"rev-vdW-DF2": [-1.66, -4.09, -4.44, -4.81], "r²SCAN+rVV10": [-1.33, -3.76, -4.12, -4.48], "optB88-vdW": [-1.66, -4.09, -4.44, -4.81], "RPBE": [-0.62, -3.06, -3.41, -3.78]}, "agreement": "The functionals agree on the sign at 300 °C, where they differ by up to 1.03 eV, or 25% of its mean size."}}, "decomposition_in_the_gas": {"method": "Single points in Gaussian bases in our DFT code, on PBE0-D3(BJ) structures, for the single steps that a search with the learned potential OrbMol-v2 found likeliest. Saddles have transition-state theory's rates, and bonds that break without one a ceiling, from rejoining at every collision. The rates are for 10 Pa of the vapour in 100 Pa of N2, and are forward ones alone, so less is lost where the products rejoin. Surfaces, chains and routes of several steps aren't counted, and can be far faster. Against 5 measured rates of silanes' and aluminium alkyls' eliminations at high pressure, the rates were off by a mean factor of 18.1 in ωB97M-V, 19.8 in PBE0-D3(BJ) and 86.0 in r²SCAN-D4. As free-energy barriers, in ωB97M-V, 8 differences between them of over 0.2 eV (0.68 on average) were 29% off, and 100% had the right sign. So ωB97M-V missed our pass mark (tenfold, with differences under 50% off and 85% right in sign). No transition metal's rate was checked, nor the slowing at low pressure. These rates aren't in the simulation.", "Mo(N(CH3)2)4": {"fastest_at_400_°C": "Mo(N(CH3)2)4 → Mo(N(CH3)2)3(CH3N) + CH3", "log10 of a ceiling on the calculated channels' forward rate per second at 200, 300 and 400 °C": {"ωB97M-V": [-1.0, 2.5, 5.1], "PBE0-D3(BJ)": [0.7, 4.1, 6.2], "r²SCAN-D4": [4.8, 6.6, 6.8], "ωB97M(2)": [0.7, 4.1, 6.2]}}, "SiH3N(CH3)2": {"fastest_at_400_°C": "SiH3N(CH3)2 → SiHN(CH3)2 + H2", "log10 of the calculated channels' forward rate per second at 200, 300 and 400 °C": {"ωB97M-V": [-14.8, -9.8, -6.3], "PBE0-D3(BJ)": [-13.4, -8.7, -5.3], "r²SCAN-D4": [-12.9, -8.3, -4.9], "ωB97M(2)": [-15.8, -10.6, -7.0], "CCSD(T)": [-15.0, -10.0, -6.5]}}}}, "simulated_growth": {"about": "Simulated every 25 °C. Growth is the metal's atoms a nm² in the last cycle, and counts from 0.15. It's unlimited, as in chemical vapour deposition, if it's over 30 or if a dose of the precursor by itself still deposits over a quarter as much after 200 to 1,900 s of it, on the shared steps, which lack any traps or routes that this cycle's add. That deposit may then still be changing, by tenfold or more. What one reactant deposits otherwise is named at about that share, and etching is a net loss of the metal. Such rates assume an endless supply of gas. Self-limited growth needn't be saturated, since the cycle may clear the residues that stop a reactant by itself. A window is where growth is self-limited, the metal's share of the deposit is within 9 at.% of the film's, the precursor doesn't go on depositing with its residues, and no foreign solid is named. One is named only if it's favoured at the end of every dose (in unlimited growth, of the precursor's), among the elements and the incomplete set of compounds, nearly all binary, that were calculated. The face also has to hold over one atom a nm² of each of its foreign elements, even if only in whole ligands, so a solid may be favoured within a window too. Of several, the one that gains most for each of its atoms is named, though another may be more stable. Wherever growth passed those tests as self-limited, up to five cycles were also run with the precursor's dose 100 times as long, and likewise with that of any co-reactant with Al or Zn. The precursor's part of a deposit is its metal, and that co-reactant's is all the rest. Unless that part was then under 4.5 atoms a nm², or under 7.5 times the usual growth, whole runs followed with the dose 10 and 100 times as long, and one that swings gives its mean. A rise from one length to the next is steep if each usual dose's length adds over 0.15 atoms a nm², and over a quarter of the usual growth. Growth doesn't count as self-limited where that part passes 45 atoms a nm² (80 for the precursor on a metal, with a co-reactant of Si or B, or with one of Al or Zn where the precursor alone deposits under 0.15) with or after a steep rise, even if it then levels off. Where the hundredfold dose gave under 45, but over 13.5 and over 22.5 times the usual growth, a dose 1,000 times as long was run too, which counts only if its own rise is steep. All those runs start from the clean face, which a longer dose can poison sooner, so a rise can be missed. The amounts are given up to 400 °C, and not for the further runs. All four functionals put every checked deposition from a halide, a carbonyl or RuO4 too far uphill, by about half of its enthalpy's mean size, so a lack of growth, or etching, may be false even where they agree.", "doubt": "Any metal from the precursor by itself grows at this compound face's rates, though it would soon cover the face, so such growth may be false. The precursor's carbon has no sink in the model's main runs, so any that stays shuts the face, and limits the growth by assumption. A lack of deposition by the precursor alone, or a window's upper end, is therefore no sign that it's stable. In the other limit, if its carbon can also become graphite with no barrier, which may be too easy, the precursor alone first goes on depositing at 100 °C in rev-vdW-DF2. Only bare C atoms and chains become graphite, so any other fragments can jam the face, and delay that by over 100 K. Growth counts as self-limited at 250 to 325 °C in optB88-vdW, though it's unlimited at a lower temperature. Only thresholds tell the two apart, so it may still rise in step with the dose.", "rev-vdW-DF2": {"outcomes": {"50 to 100 °C": "no growth of Mo3Si, with solid Si3N4 favoured", "125 °C": "unlimited growth, off the film's composition, with solid Si3N4 favoured; the precursor by itself deposits more if its residues can form Mo2N", "150 to 175 °C": "unlimited growth, off the film's composition, with solid Si3N4 favoured", "200 °C": "unlimited growth, off the film's composition, with solid C favoured", "225 to 275 °C": "unlimited growth, off the film's composition, with solid C favoured; the precursor by itself deposits more if its residues can form MoC", "300 to 375 °C": "unlimited growth, off the film's composition, with solid C favoured; the precursor by itself deposits more if its residues can form Mo2C", "400 to 650 °C": "unlimited growth, off the film's composition, with solid C favoured; the precursor by itself deposits more if its residues can form MoC"}, "°C": [100, 150, 200, 250, 300, 350, 400], "Mo in a cycle": [0.14, 0.32, 1.3, 1.1, 1.3, 1.6, 2.0], "Si in a cycle": [0.28, 0.64, 2.5, 2.3, 2.5, 3.1, 4.0], "Mo from the precursor alone, with no sink for its carbon": [0.11, 0.32, 0.59, 0.82, 0.97, 1.3, 1.7], "the same if its residues can form solids": [0.12, 0.37, 0.66, 3.1, 12, 38, 140], "Mo from the precursor alone, if its residues can form solids, and its carbon graphite, with no barrier": [0.19, 5.4, 92, 1300, 13000, 49000, 76000], "still_changing_in_the_last_cycle": "125 and 200 to 350 °C", "earlier_cycles_that_did_grow_where_the_last_doesn't,_if_ten_or_more": {"100 °C": 66}, "C left in broken ligands by its first dose": [5.2, 8.7, 12, 13, 12, 12, 13], "at_100_°C_where_the_cycles_give_no_growth": {"left_on_each_nm2": {"Si*": 16, "C2*": 4.7, "Mo(CH3NCH2)(N(CH3)2)*": 0.56, "N*": 0.35}, "most_limiting_step": "None was confirmed. Making Mo(CH3NCH2)(N(CH3)2)* → Mo(N(CH3)2)* + CH3NCH2* ten times faster both ways raises the growth a few cycles later from 0.14 to 0.3, the most of 19 tried that pile up no residue, but that gain fades. Over the last 20 of 200 more cycles the mean growth is 0.15 with that haste, and 0.12 without. No other step was followed so long."}}, "r²SCAN+rVV10": {"outcomes": {"50 to 175 °C": "no growth of Mo3Si, with solid Si3N4 favoured", "200 to 225 °C": "unlimited growth, off the film's composition, with solid Si3N4 favoured", "250 to 300 °C": "growth, off the film's composition, with solid C favoured; the deposit rises steeply with a longer dose of Mo(N(CH3)2)4, to several layers", "325 to 350 °C": "growth, off the film's composition, with solid C favoured; the deposit rises steeply with a longer dose of Mo(N(CH3)2)4, to several layers; the precursor by itself deposits more if its residues can form Mo2C", "375 to 450 °C": "unlimited growth, off the film's composition, with solid SiC favoured; the precursor by itself deposits more if its residues can form Mo2C", "475 to 650 °C": "unlimited growth, off the film's composition, with solid SiC favoured; the precursor by itself deposits more if its residues can form MoC"}, "°C": [100, 150, 200, 250, 300, 350, 400], "Mo in a cycle": [0.044, 0.05, 0.17, 16, 22, 16, 0.58], "Si in a cycle": [0.087, 0.099, 0.34, 31, 45, 33, 1.2], "Mo from the precursor alone, with no sink for its carbon": [0.025, 0.061, 0.41, 0.51, 1.2, 0.71, 0.5], "the same if its residues can form solids": [0.026, 0.078, 0.41, 1.0, 3.9, 15, 30], "Mo from the precursor alone, if its residues can form solids, and its carbon graphite, with no barrier": [0.059, 0.014, 34, 490, 5200, 36000, 100000], "atoms a nm² in a cycle with longer doses of Mo(N(CH3)2)4": {"250 °C": {"times as long": [1, 10, 100], "Mo": [16, 94, 260], "Si": [31, 190, 520]}, "275 °C": {"times as long": [1, 10, 100], "Mo": [22, 85, 200], "Si": [44, 170, 400]}, "300 °C": {"times as long": [1, 10, 100], "Mo": [22, 80, 180], "Si": [45, 160, 360]}, "325 °C": {"times as long": [1, 10, 100], "Mo": [20, 72, 170], "Si": [39, 140, 330]}, "350 °C": {"times as long": [1, 10, 100], "Mo": [16, 62, 160], "Si": [33, 120, 320]}}, "still_changing_in_the_last_cycle": "125 to 225 and 450 to 550 °C", "earlier_cycles_that_did_grow_where_the_last_doesn't,_if_ten_or_more": {"125 °C": 21, "150 °C": 10, "175 °C": 26}, "C left in broken ligands by its first dose": [4.7, 8.5, 9.0, 13, 14, 13, 12], "at_175_°C_where_the_cycles_give_no_growth": {"left_on_each_nm2": {"Si*": 13, "C2*": 7.2, "N*": 4.2}, "most_limiting_step": "None was confirmed. Making Mo(CH3NCH2)(N(CH3)2)* → Mo(N(CH3)2)* + CH3NCH2* ten times faster both ways raises the growth a few cycles later from 0.069 to 0.14, the most of 20 tried that pile up no residue, but that gain fades. Over the last 20 of 200 more cycles the mean growth is 0.042 with that haste, and 0.031 without. No other step was followed so long."}}, "optB88-vdW": {"outcomes": {"50 to 75 °C": "no growth of Mo3Si, with solid Si3N4 favoured", "100 °C": "no growth of Mo3Si, with solid SiC favoured", "125 to 150 °C": "no growth of Mo3Si, with solid Si3N4 favoured", "175 °C": "unlimited growth, off the film's composition, with solid Si3N4 favoured", "200 to 225 °C": "unlimited growth, off the film's composition, with solid C favoured; a dose converts or removes nearly all of the main solid within reach, so the amounts may depend on that assumed depth", "250 to 275 °C": "self-limited growth, off the film's composition, with solid C favoured", "300 to 325 °C": "self-limited growth, off the film's composition, with solid C favoured; the precursor by itself deposits more if its residues can form Mo2C", "350 to 400 °C": "growth, off the film's composition, with solid C favoured; the deposit rises steeply with a longer dose of Mo(N(CH3)2)4, to several layers; the precursor by itself deposits more if its residues can form Mo2C", "425 to 625 °C": "unlimited growth, off the film's composition, with solid C favoured; the precursor by itself deposits more if its residues can form MoC", "650 °C": "unlimited growth, off the film's composition, with solid C favoured; a dose converts or removes nearly all of the main solid within reach, so the amounts may depend on that assumed depth; the precursor by itself deposits more if its residues can form MoC"}, "°C": [100, 150, 200, 250, 300, 350, 400], "Mo in a cycle": [0.049, 0.038, 50, 27, 13, 10, 9.9], "Si in a cycle": [0.098, 0.077, 100, 53, 26, 21, 20], "Mo from the precursor alone, with no sink for its carbon": [0.085, 0.082, 1.3, 1.2, 0.95, 1.2, 1.9], "the same if its residues can form solids": [0.087, 0.1, 1.4, 2.0, 7.5, 23, 78], "Mo from the precursor alone, if its residues can form solids, and its carbon graphite, with no barrier": [0.23, 8.9, 160, 1500, 7600, 33000, 120000], "atoms a nm² in a cycle with longer doses of Mo(N(CH3)2)4": {"275 °C": {"times as long": [1, 10, 100], "Mo": [16, 34, 130], "Si": [33, 69, 260]}, "300 °C": {"times as long": [1, 10, 100], "Mo": [13, 33, 120], "Si": [26, 65, 240]}, "325 °C": {"times as long": [1, 10, 100], "Mo": [11, 36, 130], "Si": [23, 72, 260]}, "350 °C": {"times as long": [1, 10, 100], "Mo": [10, 36, 150], "Si": [21, 72, 290]}, "375 °C": {"times as long": [1, 10, 100], "Mo": [9.9, 36, 170], "Si": [20, 72, 340]}, "400 °C": {"times as long": [1, 10, 100], "Mo": [9.9, 38, 210], "Si": [20, 77, 430]}}, "still_changing_in_the_last_cycle": "100 to 175 °C", "earlier_cycles_that_did_grow_where_the_last_doesn't,_if_ten_or_more": {"100 °C": 24, "125 °C": 11, "150 °C": 21}, "C left in broken ligands by its first dose": [4.8, 8.2, 10, 15, 14, 14, 14], "at_150_°C_where_the_cycles_give_no_growth": {"left_on_each_nm2": {"Si*": 12, "C2*": 7.3, "N*": 4.3}, "most_limiting_step": "Mo(CH3NCH2)(N(CH3)2)* → Mo(N(CH3)2)* + CH3NCH2*, in the dose and purge of Mo(N(CH3)2)4. Its barrier on the bare face is 1.17 eV. Made ten times faster both ways, it raises the growth a few cycles later from 0.037 to 0.091, the most of 25 tried that pile up no residue. Over the last 20 of 200 more cycles the mean growth is 0.06 with that haste, and 0.028 without."}}, "RPBE": {"outcomes": {"50 to 650 °C": "no growth of Mo3Si"}, "°C": [100, 150, 200, 250, 300, 350, 400], "Mo in a cycle": [0, 0, 0, 0, 0, 0, 0], "Si in a cycle": [0, 0, 0, 0, 0, 0, 0], "Mo from the precursor alone, with no sink for its carbon": [0, 0, 0, 0, 0, 0, 0], "Mo from the precursor alone, if its residues can form solids, and its carbon graphite, with no barrier": [0, 0, 0, 0, 0, 0, 0], "C left in broken ligands by its first dose": [0, 0, 0, 0, 0, 0, 0], "at_400_°C_where_the_cycles_give_no_growth": {"left_on_each_nm2": {"Si*": 12}, "most_limiting_step": "Mo(N(CH3)2)4* → Mo(N(CH3)2)3* + N(CH3)2*, in the dose and purge of Mo(N(CH3)2)4. Its barrier on the bare face is 0.52 eV. Made ten times faster both ways, it raises the growth a few cycles later from 0.00078 to 0.0078, the most of 18 tried that pile up no residue. Over the last 20 of 200 more cycles the mean growth is 0.0078 with that haste, and 0.00078 without."}}, "rev-vdW-DF2, if every adsorbate crowds every other": {"50 °C": "no growth of Mo3Si, with solid C favoured", "75 °C": "no growth of Mo3Si, with solid Si3N4 favoured", "100 °C": "no growth of Mo3Si, with solid C favoured", "125 °C": "no growth of Mo3Si, with solid Si3N4 favoured; the precursor by itself deposits more if its residues can form MoN", "150 °C": "no growth of Mo3Si, with solid Si3N4 favoured; the precursor by itself deposits more if its residues can form Mo2N", "175 to 200 °C": "no growth of Mo3Si, with solid Si3N4 favoured", "225 to 275 °C": "no growth of Mo3Si; the precursor by itself deposits more if its residues can form MoC", "300 to 400 °C": "no growth of Mo3Si; the precursor by itself deposits more if its residues can form Mo2C", "425 °C": "no growth of Mo3Si; the precursor by itself deposits more if its residues can form MoC", "450 °C": "the equations couldn't be integrated", "475 to 650 °C": "no growth of Mo3Si; the precursor by itself deposits more if its residues can form MoC"}}, "one_simulated_cycle": {"about": "Cycle 100 of rev-vdW-DF2's simulation at 125 °C, on each nm². Only the largest amounts are given.", "doses": [{"dose": "Mo(N(CH3)2)4", "gases_given_off_less_taken_up": {"CH3NCH2(g)": 0.65, "H2(g)": 0.36, "Mo(N(CH3)2)4(g)": -0.19}, "left_after_its_purge": {"Si*": 12, "C2*": 6.7, "N*": 3.7, "Mo(CH3NCH2)*": 0.077}, "change_in_solids": {"MoSi2(s)": 0.12}}, {"dose": "SiH3N(CH3)2", "gases_given_off_less_taken_up": {"H2(g)": 0.76, "CH3NCH2(g)": 0.46, "SiH3N(CH3)2(g)": -0.37}, "left_after_its_purge": {"Si*": 13, "C2*": 6.7, "N*": 3.7}, "change_in_solids": {"MoSi2(s)": 0.069}}]}, "simulated_window_up_to_400_°C": {"rev-vdW-DF2": "none", "r²SCAN+rVV10": "none", "optB88-vdW": "none", "RPBE": "none", "agreement": "No functional has one.", "rev-vdW-DF2, if every adsorbate crowds every other": "none", "self-limited growth, without the window's other conditions": {"rev-vdW-DF2": "none", "r²SCAN+rVV10": "none", "optB88-vdW": "250 to 325 °C", "RPBE": "none"}}}